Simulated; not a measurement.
{"formula": "Ba2In3Ge", "space_group": "Cm", "property": "Bader charges", "method": {"name": "r²SCAN, with Bader's analysis of the density", "program": "our DFT code", "known_error": "In our tests on over 100 crystals, our DFT code's and VASP's mean charges of an element differed by 0.01 e in the median, and by about 0.3 e at most, in perchlorates, where our DFT code's match a calculation with all the electrons."}, "notes": ["Sites are numbered by element in the order of the structure's list, and are given only where an element's atoms differ by 0.05 e or more.", "A Bader charge is not an oxidation state: in a salt it's usually smaller, and in an alloy it also counts how the atoms share the space.", "Our own script averages the atoms' charges, and gives any maximum of the density on a bond between two like atoms of a non-metal or metalloid to those atoms.", "Electrons between the atoms, as in an electride, count as an atom's unless the density has a maximum there."], "values": {"mean_charges_e": {"Ba": 1.18, "In": -0.45, "Ge": -1.02}, "charges_of_unlike_sites_e": {"In1": -0.27, "In2": -0.71, "In3": -0.37}, "mean_basin_volumes_Å3": {"Ba": 30.0, "In": 32.2, "Ge": 33.7}}, "structure": {"cell": {"a": 12.062, "b": 4.792, "c": 8.189, "beta": 126.57}, "sites": [["Ba", "2a", 0, 0, 0], ["Ba", "2a", 0.1124, 0, 0.6491], ["In", "2a", 0.4011, 0, 0.2454], ["In", "2a", 0.3687, 0, 0.5768], ["In", "2a", 0.7053, 0, 0.3881], ["Ge", "2a", 0.7417, 0, 0.0696]], "relaxed_in": "r²SCAN", "starting_structure": "a calculated one from the Alexandria database"}, "ground_state": {"method": "r²SCAN", "program": "our DFT code", "energy_above_hull_meV_per_atom": 70, "magnetic_order": "none"}, "run_times": {"this_property": ["Our DFT code, r²SCAN single point with Bader charges (6 atoms, 450 k-points): 23 s on 4 vCPUs (AMD EPYC)."]}}